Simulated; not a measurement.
{"formula": "As2O3", "space_group": "P2_1/c", "property": "the gap and the moments in HISS, a hybrid with two range separations", "method": {"name": "a middle-range hybrid, starting from the crystal as relaxed in r²SCAN+rVV10", "program": "dft", "run_in": "HISS", "in_general": "HISS has exact exchange only at middle range (Lucero et al., 2012). Spin–orbit coupling and zero-point motion are left out. Allowing for those, in our tests it usually beat HSE06 in main-group semiconductors above 1.5 eV (tetrahedral ones mostly within 0.3), copper and silver halides, and wide-gap ionic crystals, though there it stays too narrow. Narrower gaps were too wide, and transition-metal oxides' by up to 3 eV. The DFT code gives the levels and the moments, and our own scripts find the band edges among them.", "caveats": ["The authors of HISS fitted its three parameters partly to the band gaps of a small set of solids, and this crystal may have been among them."]}, "notes": ["The DFT code calculated the crystal as relaxed in r²SCAN+rVV10, with no atom moved, in HISS, which has exact exchange only at middle range, on PBE: at most 36%, where two electrons are 0.8 Å apart, and none where they meet or are far apart."], "structure": {"cell": {"a": 4.525, "b": 12.846, "c": 6.68, "beta": 127.92}, "sites": [["As", "4e", 0.1551, 0.1481, 0.1493], ["As", "4e", 0.2852, 0.099, 0.7412], ["O", "4e", -0.0005, 0.5998, 0.6564], ["O", "4e", 0.1408, 0.2177, 0.5678], ["O", "4e", 0.313, 0.6399, 0.4491]], "relaxed_in": "r²SCAN+rVV10", "starting_structure": "a measured one from the Crystallography Open Database"}, "values": {"band_gap_by_HISS_in_eV": 5.6, "excess_of_the_least_direct_gap_over_the_band_gap_by_HISS_in_eV": 0.22}, "notes_on_the_results": {"notes": ["Band gap (HISS): 5.60 eV, indirect, from a point near k = (0.08, 0, 0.09) to a point near k = (0.37, 0, −0.62). The least direct gap is 5.82 eV, at a point near k = (0.37, 0, −0.62). r²SCAN+rVV10's own gap is 4.20 eV, and its least direct gap is 4.36 eV. Here k is in the reciprocal axes of the conventional cell."]}, "run_times": {"this_calculation": ["HISS single point with band energies (20 atoms, 16 k-points, bands at 9 k-points): 79 s on 16 vCPUs (AMD EPYC)."]}}